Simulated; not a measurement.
{"series": "Wurtzites with 2 anion vacancies and 2 cation vacancies, in a cell of 48 formula units, stress-free", "what_changes": "the host", "about": "These values are gathered from the members' own records, and the series may have further members that aren't given here. A pair of members is compared in the methods that have both. The methods disagree on it if two put it in opposite orders, each by more than any stated margin, and it's otherwise too close to tell if one is within that margin. Signs are counted likewise. A percentage is null where the mean size is within the margin. Agreement between methods doesn't show that they're right.", "quantities": [{"quantity": "the rock salt phase's energy over the wurtzite phase's, in meV per formula unit", "methods_and_checks": ["DFT, from structures that the learned potential PET-MAD proposed. Each semilocal functional has its own relaxations, and any other method is a single point on those of r²SCAN+rVV10. Rock salt's cations are always quasi-random. The nearest checks against measurements follow, for r²SCAN+rVV10. The dopant's share past which rock salt is lower than wurtzite, against where it first appears in films: 33% off on 4 values (mark 25%). This missed our marks. It's 49% against 35 to 40% in AlScN, 37% against 58% in ZnMgO, and 19% against 30% in AlCrN."], "members": [{"member": "AlN", "r²SCAN+rVV10": 237.4, "r²SCAN": 277.1, "PBEsol": 157.2, "LDA": 142.5, "HSE06": 236.5}, {"member": "GaN", "note": "Its own record lists a doubt. In r²SCAN, the rock salt phase distorted past our own limit of 0.40 Å rms. In PBEsol, the rock salt phase distorted past our own limit of 0.40 Å rms. In LDA, the rock salt phase distorted past our own limit of 0.40 Å rms.", "r²SCAN+rVV10": 704.6, "HSE06": 766.0}, {"member": "Al0.75Sc0.25N", "r²SCAN+rVV10": 91.5, "r²SCAN": 131.9, "PBEsol": 23.8, "LDA": 4.0, "HSE06": 100.0}, {"member": "Al0.67Sc0.33N", "note": "The wurtzite phase isn't kept in r²SCAN, PBEsol and LDA.", "r²SCAN+rVV10": 44.3, "HSE06": 53.3}, {"member": "Al0.83Sc0.17N", "r²SCAN+rVV10": 112.0, "r²SCAN": 152.4, "PBEsol": 37.4, "LDA": 17.7, "HSE06": 114.1}, {"member": "Ga0.75Sc0.25N", "r²SCAN+rVV10": 353.1, "r²SCAN": 395.7, "PBEsol": 329.5, "LDA": 324.8, "HSE06": 403.5}], "agreement": {"margin": 2.0, "all methods": {"on_each_member's_sign": {"agree": 6, "disagree": 0}, "on_each_pair's_order": {"agree": 15, "disagree": 0}}, "HSE06 against r²SCAN+rVV10": {"on_each_member's_sign": {"agree": 6, "disagree": 0}, "on_each_pair's_order": {"agree": 15, "disagree": 0}, "mean_difference": 21.7, "mean_absolute_difference_as_percent_of_the_mean_size": 8.6, "mean_absolute_difference_in_changes_between_members_as_percent_of_their_mean_size": 10.8}, "r²SCAN against r²SCAN+rVV10": {"on_each_member's_sign": {"agree": 4, "disagree": 0}, "on_each_pair's_order": {"agree": 6, "disagree": 0}, "mean_difference": 40.8, "mean_absolute_difference_as_percent_of_the_mean_size": 20.5, "mean_absolute_difference_in_changes_between_members_as_percent_of_their_mean_size": 1.0}, "PBEsol against r²SCAN+rVV10": {"on_each_member's_sign": {"agree": 4, "disagree": 0}, "on_each_pair's_order": {"agree": 6, "disagree": 0}, "mean_difference": -61.5, "mean_absolute_difference_as_percent_of_the_mean_size": 31.0, "mean_absolute_difference_in_changes_between_members_as_percent_of_their_mean_size": 19.4}, "LDA against r²SCAN+rVV10": {"on_each_member's_sign": {"agree": 4, "disagree": 0}, "on_each_pair's_order": {"agree": 6, "disagree": 0}, "mean_difference": -76.2, "mean_absolute_difference_as_percent_of_the_mean_size": 38.4, "mean_absolute_difference_in_changes_between_members_as_percent_of_their_mean_size": 22.7}}}, {"quantity": "the wurtzite phase's gap, in eV", "methods_and_checks": ["DFT, from structures that the learned potential PET-MAD proposed. Each semilocal functional has its own relaxations, and any other method is a single point on those of r²SCAN+rVV10. The gap counts a defect's level. The nearest checks against measurements follow. The HSE06 gap, against AlScN, AlBN, AlYN and ZnMgO films: 12% off on 13 values (mark 10%); the changes are 39% off; 7 of 8 go the right way. This missed our marks."], "members": [{"member": "AlN", "r²SCAN+rVV10": 1.9, "r²SCAN": 2.02, "PBEsol": 1.65, "LDA": 1.64, "HSE06": 2.74}, {"member": "GaN", "r²SCAN+rVV10": 0.92, "r²SCAN": 0.97, "PBEsol": 0.64, "LDA": 0.7, "HSE06": 1.77}, {"member": "Al0.75Sc0.25N", "r²SCAN+rVV10": 1.96, "r²SCAN": 2.03, "PBEsol": 1.74, "LDA": 1.73, "HSE06": 2.74}, {"member": "Al0.67Sc0.33N", "note": "The wurtzite phase isn't kept in r²SCAN, PBEsol and LDA.", "r²SCAN+rVV10": 1.98, "HSE06": 2.76}, {"member": "Al0.83Sc0.17N", "r²SCAN+rVV10": 1.16, "r²SCAN": 1.23, "PBEsol": 0.93, "LDA": 0.92, "HSE06": 1.83}, {"member": "Ga0.75Sc0.25N", "r²SCAN+rVV10": 1.75, "r²SCAN": 1.77, "PBEsol": 1.43, "LDA": 1.49, "HSE06": 2.56}], "agreement": {"margin": 0.03, "all methods": {"on_each_member's_sign": {"agree": 6, "disagree": 0}, "on_each_pair's_order": {"agree": 12, "disagree": 0, "too_close_to_tell": 3}}, "HSE06 against r²SCAN+rVV10": {"on_each_member's_sign": {"agree": 6, "disagree": 0}, "on_each_pair's_order": {"agree": 12, "disagree": 0, "too_close_to_tell": 3}, "mean_difference": 0.788, "mean_absolute_difference_as_percent_of_the_mean_size": 48.9, "mean_absolute_difference_in_changes_between_members_as_percent_of_their_mean_size": 14.1}, "r²SCAN against r²SCAN+rVV10": {"on_each_member's_sign": {"agree": 5, "disagree": 0}, "on_each_pair's_order": {"agree": 9, "disagree": 0, "too_close_to_tell": 1}, "mean_difference": 0.066, "mean_absolute_difference_as_percent_of_the_mean_size": 4.3, "mean_absolute_difference_in_changes_between_members_as_percent_of_their_mean_size": 7.8}, "PBEsol against r²SCAN+rVV10": {"on_each_member's_sign": {"agree": 5, "disagree": 0}, "on_each_pair's_order": {"agree": 10, "disagree": 0}, "mean_difference": -0.26, "mean_absolute_difference_as_percent_of_the_mean_size": 16.9, "mean_absolute_difference_in_changes_between_members_as_percent_of_their_mean_size": 8.9}, "LDA against r²SCAN+rVV10": {"on_each_member's_sign": {"agree": 5, "disagree": 0}, "on_each_pair's_order": {"agree": 10, "disagree": 0}, "mean_difference": -0.242, "mean_absolute_difference_as_percent_of_the_mean_size": 15.7, "mean_absolute_difference_in_changes_between_members_as_percent_of_their_mean_size": 3.9}}}, {"quantity": "the barrier to uniform reversal by the layered hexagonal structure, in meV per formula unit", "methods_and_checks": ["DFT, from structures that the learned potential PET-MAD proposed. Each semilocal functional has its own relaxations, and any other method is a single point on those of r²SCAN+rVV10. A barrier is its top over the starting state, so it leaves out the larger climb from any lower structure on the way. Barriers have no measured values. The nearest checks against measurements follow, for r²SCAN+rVV10. The steepest slope of a uniform reversal's energy against its polarisation, in stress-free cells, against alloy films' coercive fields: 4.0 times as large on 9 values (mark 50%). This missed our marks. In clamped AlScN it's 6 times. Films switch by nuclei and moving walls. That slope's relative changes, against those of coercive fields: the changes are 39% off; 12 of 14 go the right way. This met our marks."], "members": [{"member": "AlN", "r²SCAN+rVV10": 140.4, "r²SCAN": 150.0, "PBEsol": 117.4, "LDA": 114.8, "HSE06": 142.3}, {"member": "GaN", "r²SCAN+rVV10": 369.4, "r²SCAN": 376.1, "PBEsol": 352.5, "LDA": 365.3, "HSE06": 373.5}, {"member": "Al0.75Sc0.25N", "r²SCAN+rVV10": 73.0, "r²SCAN": 81.1, "PBEsol": 50.2, "LDA": 45.9, "HSE06": 74.7}, {"member": "Al0.67Sc0.33N", "note": "No value, as the reversed state had 2 of its 24 columns turn back."}, {"member": "Al0.83Sc0.17N", "r²SCAN+rVV10": 82.4, "r²SCAN": 90.6, "PBEsol": 58.4, "LDA": 54.2, "HSE06": 81.9}, {"member": "Ga0.75Sc0.25N", "note": "Its own record lists a doubt. On the route by the layered hexagonal structure, in r²SCAN+rVV10, r²SCAN, PBEsol and LDA, an atom ends on another site than its own, as when it fills a vacancy. That hop is part of the route's energies and of the charge that it moves.", "r²SCAN+rVV10": 276.4, "r²SCAN": 286.0, "PBEsol": 256.6, "LDA": 259.9, "HSE06": 287.7}], "agreement": {"margin": 2.0, "all methods": {"on_each_member's_sign": {"agree": 5, "disagree": 0}, "on_each_pair's_order": {"agree": 10, "disagree": 0}}, "r²SCAN against r²SCAN+rVV10": {"on_each_member's_sign": {"agree": 5, "disagree": 0}, "on_each_pair's_order": {"agree": 10, "disagree": 0}, "mean_difference": 8.44, "mean_absolute_difference_as_percent_of_the_mean_size": 4.5, "mean_absolute_difference_in_changes_between_members_as_percent_of_their_mean_size": 0.9}, "PBEsol against r²SCAN+rVV10": {"on_each_member's_sign": {"agree": 5, "disagree": 0}, "on_each_pair's_order": {"agree": 10, "disagree": 0}, "mean_difference": -21.3, "mean_absolute_difference_as_percent_of_the_mean_size": 11.3, "mean_absolute_difference_in_changes_between_members_as_percent_of_their_mean_size": 2.2}, "LDA against r²SCAN+rVV10": {"on_each_member's_sign": {"agree": 5, "disagree": 0}, "on_each_pair's_order": {"agree": 10, "disagree": 0}, "mean_difference": -20.3, "mean_absolute_difference_as_percent_of_the_mean_size": 10.8, "mean_absolute_difference_in_changes_between_members_as_percent_of_their_mean_size": 7.5}, "HSE06 against r²SCAN+rVV10": {"on_each_member's_sign": {"agree": 5, "disagree": 0}, "on_each_pair's_order": {"agree": 10, "disagree": 0}, "mean_difference": 3.7, "mean_absolute_difference_as_percent_of_the_mean_size": 2.1, "mean_absolute_difference_in_changes_between_members_as_percent_of_their_mean_size": 3.3}}}, {"quantity": "the barrier on the lowest free path found, in meV per formula unit", "methods_and_checks": ["DFT, from structures that the learned potential PET-MAD proposed. Each semilocal functional has its own relaxations, and any other method is a single point on those of r²SCAN+rVV10. A barrier is its top over the starting state, so it leaves out the larger climb from any lower structure on the way. On a free path the rows of atoms needn't reverse in step, so its barrier depends on the cell's size. The main method is r²SCAN+rVV10. The other methods have only the saddle that is highest in the main one. Barriers have no measured values. The nearest checks against measurements follow, for r²SCAN+rVV10. The steepest slope of a uniform reversal's energy against its polarisation, in stress-free cells, against alloy films' coercive fields: 4.0 times as large on 9 values (mark 50%). This missed our marks. In clamped AlScN it's 6 times. Films switch by nuclei and moving walls. That slope's relative changes, against those of coercive fields: the changes are 39% off; 12 of 14 go the right way. This met our marks."], "members": [{"member": "AlN", "r²SCAN+rVV10": 53.3, "r²SCAN": 50.1, "PBEsol": 52.0, "LDA": 54.5, "HSE06": 49.5}, {"member": "GaN", "r²SCAN+rVV10": 88.9, "r²SCAN": 83.2, "PBEsol": 82.4, "LDA": 88.6, "HSE06": 79.3}, {"member": "Al0.75Sc0.25N", "r²SCAN+rVV10": 53.8, "r²SCAN": 52.2, "PBEsol": 50.8, "HSE06": 51.7}, {"member": "Al0.67Sc0.33N", "note": "No value, for a reason that its own record gives."}, {"member": "Al0.83Sc0.17N", "r²SCAN+rVV10": 49.9, "r²SCAN": 47.2, "PBEsol": 48.6, "LDA": 50.6, "HSE06": 45.6}, {"member": "Ga0.75Sc0.25N", "note": "The free path began as the route by the layered hexagonal structure. Its own record lists a doubt. On the route by the layered hexagonal structure, in r²SCAN+rVV10, r²SCAN, PBEsol and LDA, an atom ends on another site than its own, as when it fills a vacancy. That hop is part of the route's energies and of the charge that it moves.", "r²SCAN+rVV10": 98.4, "r²SCAN": 93.0, "PBEsol": 89.6, "LDA": 95.1, "HSE06": 91.2}]}, {"quantity": "the polarisation that reverses by the layered hexagonal structure, in μC/cm²", "methods_and_checks": ["DFT, from structures that the learned potential PET-MAD proposed. Each semilocal functional has its own relaxations, and any other method is a single point on those of r²SCAN+rVV10. The nearest checks against measurements follow, for r²SCAN+rVV10. The polarisation, against the remanent one of AlScN, AlBN, AlYN, AlGdN, GaScN and ZnMgO films: 7% off on 15 values (mark 10%); the changes are 37% off; 6 of 6 go the right way. This met our marks."], "members": [{"member": "AlN", "r²SCAN+rVV10": 116.1, "r²SCAN": 115.9, "PBEsol": 114.8, "LDA": 116.6}, {"member": "GaN", "r²SCAN+rVV10": 122.1, "r²SCAN": 121.2, "PBEsol": 121.4, "LDA": 124.0}, {"member": "Al0.75Sc0.25N", "r²SCAN+rVV10": 94.7, "r²SCAN": 95.6, "PBEsol": 93.3, "LDA": 93.3}, {"member": "Al0.67Sc0.33N", "note": "No value, as the reversed state had 2 of its 24 columns turn back."}, {"member": "Al0.83Sc0.17N", "r²SCAN+rVV10": 103.3, "r²SCAN": 103.6, "PBEsol": 101.7, "LDA": 102.7}, {"member": "Ga0.75Sc0.25N", "note": "Its own record lists a doubt. On the route by the layered hexagonal structure, in r²SCAN+rVV10, r²SCAN, PBEsol and LDA, an atom ends on another site than its own, as when it fills a vacancy. That hop is part of the route's energies and of the charge that it moves.", "r²SCAN+rVV10": 121.4, "r²SCAN": 120.5, "PBEsol": 120.9, "LDA": 123.4}], "agreement": {"margin": 0.3, "all methods": {"on_each_member's_sign": {"agree": 5, "disagree": 0}, "on_each_pair's_order": {"agree": 10, "disagree": 0}}, "r²SCAN against r²SCAN+rVV10": {"on_each_member's_sign": {"agree": 5, "disagree": 0}, "on_each_pair's_order": {"agree": 10, "disagree": 0}, "mean_difference": -0.16, "mean_absolute_difference_as_percent_of_the_mean_size": 0.6, "mean_absolute_difference_in_changes_between_members_as_percent_of_their_mean_size": 6.6}, "PBEsol against r²SCAN+rVV10": {"on_each_member's_sign": {"agree": 5, "disagree": 0}, "on_each_pair's_order": {"agree": 10, "disagree": 0}, "mean_difference": -1.1, "mean_absolute_difference_as_percent_of_the_mean_size": 1.0, "mean_absolute_difference_in_changes_between_members_as_percent_of_their_mean_size": 4.0}, "LDA against r²SCAN+rVV10": {"on_each_member's_sign": {"agree": 5, "disagree": 0}, "on_each_pair's_order": {"agree": 10, "disagree": 0}, "mean_difference": 0.48, "mean_absolute_difference_as_percent_of_the_mean_size": 1.1, "mean_absolute_difference_in_changes_between_members_as_percent_of_their_mean_size": 12.8}}}]}